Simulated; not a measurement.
{"formula": "YbB6", "space_group": "Pm-3m", "property": "sound speeds, the Debye temperature, and rough estimates of the thermal conductivity", "method": {"name": "Christoffel's equation for sound, starting from the crystal as relaxed in PBE+D3", "program": "dft", "run_in": "PBE+D3", "by_quantity": ["Debye temperature, longitudinal speed of sound, transverse speed of sound: PBE+D3, from the elastic constants"], "in_general": "The elastic constants, from strained cells in the ground state's own method, give the speeds and the Debye temperature. Cahill's model gives the conductivity of a glass, and Slack's formula a rough one for the crystal, with no scattering calculated and the anharmonicity guessed from Poisson's ratio. In our test on 51 measured crystals, with r²SCAN's elastic constants, Slack's was typically off by a factor of 2.6, either way. The ground state's own program gives the stresses. Our own scripts fit the elastic constants to them, and apply the published formulas."}, "values": {"longitudinal_sound_speed_of_a_polycrystal_in_km/s": 6.86, "shear_sound_speed_of_a_polycrystal_in_km/s": 3.81, "Debye_mean_of_the_sound_speeds_in_km/s": 3.84, "highest_sound_speed_in_any_direction_in_km/s": 8.93, "lowest_sound_speed_in_any_direction_in_km/s": 2.53, "acoustic_impedance_of_a_polycrystal_in_MRayl": 39.6, "Debye_temperature_from_the_elastic_constants_in_K": 535, "least_lattice_thermal_conductivity_at_300_K_by_Cahill's_model_in_W/(m_K)": 1.39, "lattice_thermal_conductivity_at_300_K_by_Slack's_formula_in_W/(m_K)": null}, "structure": {"cell": {"a": 4.09}, "sites": [["Yb", "1a", 0, 0, 0], ["B", "6f", 0.2001, 0.5, 0.5]], "relaxed_in": "PBE+D3", "starting_structure": "a calculated one from the Materials Project"}, "notes_on_the_results": {"notes": ["Sound, from the elastic constants by the DFT code's PBE+D3: in a polycrystal 6.86 km/s lengthwise and 3.81 in shear, from a bulk modulus of 160 GPa, a shear modulus of 84.0 GPa and a density of 5.77 g/cm³. Its acoustic impedance is 39.6 MRayl.", "The three waves' speeds in km/s are 8.93, 2.53 and 2.53 along a. Over all directions they range from 2.53 to 8.93.", "Debye temperature: 535 K, from a mean speed of 3.84 km/s, which is over the single crystal's directions and weights the slowest waves most.", "Cahill's model gives 1.39 W/(m K) at 300 K for the conductivity that its lattice would have as a glass, which is roughly the least that it could have.", "In PBE+D3 it is a metal, whose electrons carry and scatter heat, so Slack's estimate is left out."]}, "run_times": {"this_calculation": ["PBE+D3 relaxation in a fixed cell for the elastic constants, 2 runs (7 atoms, 17×17×17 k-mesh, 5 steps): 33 to 58 s each on 16 vCPUs (AMD EPYC)."]}}